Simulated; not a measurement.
{"subject": "Segregation of Cl in place of Si to the coincidence interface of tetragonal MoSi2(110) with β-Si3N4(0001)", "series": ["Guests in place of Si at the coincidence interface of tetragonal MoSi2(110) with β-Si3N4(0001), in which the guest changes", "Cl in place of Si at the interfaces of MoSi2 (C11b), in which the other material or the faces that meet changes"], "method": "Plane-wave PAW r²SCAN, at a cutoff of 510 eV, with no spin–orbit coupling, zero-point energy or entropy. The periodic cell has 110 sites and one guest for every 0.53 nm² of the interface, 7.8 Å from its images. Its size is fixed, and its second interface, whose atoms are held, is 13.6 Å away across the MoSi2. The learned potential PET-MAD proposed forms at the interface from 61 starts. r²SCAN relaxed 7 of those forms, mostly the likeliest to be lowest. The perfect crystal, in a cell of 81 sites, was searched likewise. Throughout, the perfect crystal included, the guest replaces one Si atom. It may prefer another sort of site, which isn't compared here. A guest beside a vacancy wasn't tried, and a large one may lie lower there. Nor was it tried on the sites of the Si3N4 or inside that, where it may lie lower. Relaxations ran to 0.015 eV/Å, looser than the program's default, on 6 k-points with a Gaussian smearing of 0.25 eV. Each energy is a single point on 42 k-points, at a smearing of 0.15 eV, with a search for lower electronic states, extrapolated to no smearing. In those the program solves a few k-points and interpolates to the rest, which isn't its default, and the search's trials take a coarser mesh. The other cells' meshes are about as dense. The other methods are such single points on r²SCAN's lowest structures, scaled to their own volume of MoSi2: PBEsol (480 eV, lengths × 0.9978) and RPBE (480 eV, lengths × 1.0101). Neighbours are an element's atoms up to 1.25 times as far as its nearest. A segregation energy is a form's energy less that of the guest's lowest form in the perfect crystal, so a negative one means that the interface binds it. The perfect crystal's lowest form was also relaxed in r²SCAN in a cell of 432 sites. That changes its lowest energy by +0.02 eV in r²SCAN, +0.01 eV in PBEsol and +0.02 eV in RPBE, and the segregation energies count from there. Whether the guest would dissolve or precipitate isn't tested.", "known_errors": "In our tests on 6 cases at interfaces, twice the area moved the lowest segregation energy by 0.04 eV on average (8% of the mean size, and at most 0.11 eV), and the change in the work of separation by 0.07 eV on average (8% of the mean size, and at most 0.18 eV). Harder searches on other potentials found a form over 0.05 eV lower, in the bulk or at the interface, in none of 20 random cases, and on the faces in 4 of 20. None of those tests had a compound wire or SiO2. In MoSi2 and WSi2 a defect's energy can converge slowly with the cell's size. So a weak binding's sign may differ at a lower coverage. ", "lab_check": "Too few measurements could be compared to pass or fail our segregation energies at interfaces. Against the only one, a loosely measured enthalpy at Al's interface with Al₂O₃, r²SCAN bound the guest too weakly, by 57% of the measured size.", "clean_interface": {"method": "r²SCAN", "surface_cells_of_wire_and_partner": [3, 1], "angle_between_their_shortest_lattice_vectors_deg": 29.9, "wire_strain_percent": 0, "partner_principal_strains_percent": [3.1, 2.8], "wire_thickness_A": 13.6, "partner_thickness_A": 12.1, "wire_atoms_in_a_full_layer": 9, "wire_atoms_added_at_the_interface": 0, "wires_outer_layers": [{"atoms": 9, "spacing_from_the_partners_first_layer_A": 2.05}], "pairs_across_the_interface": {"Mo-N": {"shortest_A": 2.8}, "Mo-Si": {"shortest_A": 2.46, "within_3.18_A": {"pairs_per_nm2": 5.6, "mean_A": 2.51}}, "Si-N": {"shortest_A": 1.77, "within_2.18_A": {"pairs_per_nm2": 7.5, "mean_A": 1.89}}, "Si-Si": {"shortest_A": 2.51, "within_2.66_A": {"pairs_per_nm2": 7.5, "mean_A": 2.57}}}, "work_of_separation_J_m2": 2.25, "work_of_adhesion_against_a_perfect_face_J_m2": 2.25, "work_of_parting_one_layer_within_the_wire_J_m2": 3.57, "found_by": "learned potentials' searches over translations and the number of the wire's formula units, with the lowest forms relaxed in r²SCAN. The orientation and termination were chosen, and the interface was kept sharp."}, "in_the_perfect_crystal": [{"form": "in place of Si", "r²SCAN": {"site_without_the_guest": {"neighbours": "9 Si at a mean 2.88 Å and 5 Mo at a mean 2.60 Å", "Voronoi_volume_A3": 13.4}, "guest_to_neighbours_A": {"Mo": [2.45, 2.72, 2.72, 2.73, 2.73], "Si": [2.66, 2.66, 2.66, 2.67, 2.79, 3.2, 3.2, 3.2, 3.21]}, "guest_Voronoi_volume_A3": 14.3, "largest_move_of_the_host_A": 0.12, "guest_Bader_charge_e": -0.69}}], "at_the_interface": [{"form": "in place of Si, 0.6 Å from the plane", "such_places_per_nm2": 1.88, "r²SCAN": {"site_without_the_guest": {"neighbours": "5 Si at a mean 2.66 Å, 4 Mo at a mean 2.60 Å and 3 N at a mean 3.39 Å", "Voronoi_volume_A3": 15.1}, "guest_off_that_site_A": 0.68, "guest_to_neighbours_A": {"Mo": [2.53, 2.55, 2.6], "Si": [2.87, 2.92, 2.93, 3.06, 3.13, 3.13, 3.39, 3.47], "N": [2.95, 2.96, 3.12]}, "guest_Voronoi_volume_A3": 17.8, "largest_move_of_the_host_A": 0.83, "guest_Bader_charge_e": -0.63, "segregation_energy_eV": -3.41}}, {"form": "in place of Si, 1.2 Å from the plane (the roomiest site)", "such_places_per_nm2": 1.88, "r²SCAN": {"site_without_the_guest": {"neighbours": "5 Si at a mean 2.67 Å, 4 Mo at a mean 2.60 Å and 4 N at a mean 3.47 Å", "Voronoi_volume_A3": 15.3}, "guest_off_that_site_A": 0.35, "guest_to_neighbours_A": {"Mo": [2.54, 2.54, 2.65, 2.69], "Si": [2.66, 2.79, 2.84, 2.92], "N": [3.16, 3.16, 3.21, 3.56]}, "guest_Voronoi_volume_A3": 16.7, "largest_move_of_the_host_A": 0.36, "guest_Bader_charge_e": -0.67, "segregation_energy_eV": -2.89}}, {"form": "in place of Si, 1.0 Å from the plane", "such_places_per_nm2": 1.88, "r²SCAN": {"site_without_the_guest": {"neighbours": "1 N at a mean 2.10 Å, 4 Mo at a mean 2.62 Å and 8 Si at a mean 2.82 Å", "Voronoi_volume_A3": 13.2}, "guest_off_that_site_A": 0.39, "guest_to_neighbours_A": {"Mo": [2.37, 2.41, 2.42, 2.56], "Si": [2.63, 2.97, 3.02, 3.07, 3.1, 3.12, 3.21, 3.22, 3.26], "N": [2.68]}, "guest_Voronoi_volume_A3": 14.7, "largest_move_of_the_host_A": 0.6, "guest_Bader_charge_e": -0.69, "segregation_energy_eV": -2.55}}, {"form": "in place of Si, on the plane", "such_places_per_nm2": 1.88, "r²SCAN": {"site_without_the_guest": {"neighbours": "1 N at a mean 1.77 Å and 3 Mo at a mean 2.65 Å", "Voronoi_volume_A3": 14.0}, "guest_off_that_site_A": 1.39, "guest_to_neighbours_A": {"Si": [2.14], "Mo": [2.52, 2.54], "N": [2.62, 2.97, 3.16]}, "guest_Voronoi_volume_A3": 17.6, "largest_move_of_the_host_A": 0.63, "guest_Bader_charge_e": -0.78, "segregation_energy_eV": -2.01}}, {"form": "in place of Si, 3.4 Å from the plane", "such_places_per_nm2": 1.88, "r²SCAN": {"site_without_the_guest": {"neighbours": "5 Mo at a mean 2.58 Å and 9 Si at a mean 2.88 Å", "Voronoi_volume_A3": 13.4}, "guest_to_neighbours_A": {"Mo": [2.39, 2.53, 2.57, 2.6, 2.73], "Si": [2.73, 2.74, 2.78, 2.8, 3.1, 3.19, 3.27, 3.27, 3.28]}, "guest_Voronoi_volume_A3": 14.5, "largest_move_of_the_host_A": 0.51, "guest_Bader_charge_e": -0.7, "segregation_energy_eV": -1.9}}, {"form": "in place of Si, 3.3 Å from the plane", "such_places_per_nm2": 1.88, "r²SCAN": {"site_without_the_guest": {"neighbours": "5 Mo at a mean 2.61 Å and 6 Si at a mean 2.77 Å", "Voronoi_volume_A3": 14.0}, "guest_to_neighbours_A": {"Mo": [2.37, 2.53, 2.56, 2.59, 2.79], "Si": [2.73, 2.75, 2.78, 2.82, 3.12, 3.13, 3.25, 3.33, 3.34]}, "guest_Voronoi_volume_A3": 14.6, "largest_move_of_the_host_A": 0.49, "guest_Bader_charge_e": -0.7, "segregation_energy_eV": -1.83}}, {"form": "in place of Si, 0.4 Å from the plane (the tightest site)", "such_places_per_nm2": 1.88, "r²SCAN": {"site_without_the_guest": {"neighbours": "1 N at a mean 1.91 Å, 5 Si at a mean 2.63 Å and 4 Mo at a mean 2.68 Å", "Voronoi_volume_A3": 12.8}, "guest_off_that_site_A": 1.38, "guest_to_neighbours_A": {"Si": [2.16], "Mo": [2.38, 2.6], "N": [2.52, 3.14, 3.15]}, "guest_Voronoi_volume_A3": 16.7, "largest_move_of_the_host_A": 0.66, "guest_Bader_charge_e": -0.76, "segregation_energy_eV": -1.02}}], "lowest_form": {"segregation_energy_eV": {"r²SCAN": -3.41, "PBEsol": -2.87, "RPBE": -2.95}, "agreement": "The methods agree on the sign. In r²SCAN, PBEsol and RPBE the interface binds the guest. They span 0.54 eV, or 16% of the largest."}, "cohesion": {"method": "The cell is parted between its two materials by 13 Å of vacuum, with a dipole correction, and relaxed. The change in the work of separation is the guest's energy on the faces less that in its lowest form at the interface (Rice and Wang's measure), so a positive one strengthens it and a negative one embrittles it. This is ideal brittle parting, with no plasticity, and it matters only as far as the guest gathers there. r²SCAN relaxed 1 of the potential's forms on the faces. The two materials stay joined at the cell's second interface.", "lab_check": "This sort missed its lab check, of the sign of a guest's effect on adhesion. With the guest in the lowest form that counted on either face, r²SCAN (in some cases r²SCAN+rVV10) had the right sign in 12 of 13 cases where it lowers a measured adhesion, and in 6 of 11 where it raises one (3 of 11 before we found values on oxides' faces unsound, and stopped counting them). With the guest kept on the wire's face those were 9 of 13 and 9 of 11. Most of the measurements are loose, and a bare face can be far more reactive than a real one.", "doubts": ["Some of these results are doubtful; see the notes after them."], "with_the_guest_on_the_face_of_the_wire": {"form": "1.7 Å beyond the outermost plane of the face of MoSi2, with one Si site left empty 2.1 Å away", "r²SCAN": {"site_without_the_guest": {"neighbours": "4 Si at a mean 2.61 Å and 4 Mo at a mean 2.61 Å"}, "guest_off_that_site_A": 2.14, "guest_to_neighbours_A": {"Si": [2.32], "Mo": [2.81, 2.82]}, "largest_move_of_the_host_A": 0.23, "guest_Bader_charge_e": -0.71, "change_in_work_function_eV": 0.39, "segregation_energy_eV": -4.9}, "change_in_work_of_separation_eV_per_guest": {"r²SCAN": -1.49, "PBEsol": -1.21, "RPBE": -1.63}, "at_this_coverage": {"r²SCAN": {"J_m2": -0.45, "percent_of_the_clean_work": -20.0}}, "agreement": "The methods agree on the sign. In r²SCAN, PBEsol and RPBE it lowers the work of this parting, which may not be the easiest. They span 0.42 eV, or 26% of the largest."}, "with_the_guest_on_the_face_of_the_other_material": "No form there counted, so there's no value, though that parting may be the easier one.", "notes_on_the_results": {"doubts": ["So its faces are metastable, and the value of a guest that disturbs them is unsure by up to about 0.3 eV."]}}, "structure": {"about": "The lowest form at the interface, relaxed in r²SCAN, in Å, from the guest outwards. The interface is normal to z.", "cell": [[6.765, 3.918, 0.0], [-6.787, 3.918, 0.0], [-1.081, -1.004, 25.682]], "atoms": "Cl 0.00 0.00 0.00; Mo 2.15 1.16 -0.65; Mo -0.14 -2.50 -0.49; Mo -2.25 1.15 -0.64; Si -0.26 2.86 0.01; Si 2.62 -1.31 0.06; Si -2.50 -1.51 -0.24; N -2.02 -1.47 1.57; N -0.04 2.41 1.71; Si 1.03 0.61 -2.81; N 2.20 -1.33 1.77; Si 1.69 2.06 1.65; Si -2.66 0.21 1.64; Mo -1.28 -0.70 -2.86; Si 1.14 -2.69 1.71; Si 1.00 -1.97 -2.67; Si -1.20 1.90 -2.80; N -2.17 0.96 3.12; N 2.11 1.25 3.12; Si -1.15 2.39 3.04; N 0.19 -2.66 3.14; Si -1.56 -2.43 2.98; Si 2.80 -0.37 3.05; Mo 1.00 3.26 -2.73; Mo 3.32 -0.72 -2.81; Si -3.50 0.62 -2.72; Si 4.44 -0.04 -0.64; Si -4.59 -0.05 -0.38; Si 3.26 1.91 -2.76; N -4.47 -0.14 1.60; Si -0.14 -0.02 -5.03; N -0.17 2.34 4.50; N -1.99 -1.58 4.47; N 2.29 -1.20 4.51; Si 1.59 2.15 4.51; Si -2.70 0.05 4.51; Si 1.26 -2.64 4.53; N 4.54 -0.14 2.91; Mo 2.12 1.29 -5.03; Si 2.14 -1.33 -5.02; Si -0.12 2.60 -5.00; Mo -0.11 -2.63 -5.03; Si -2.38 -1.32 -5.02; Mo -2.39 1.28 -5.04; Si 5.57 0.64 -2.75; N -4.47 -0.14 4.46; N -2.19 0.88 5.95; N 2.08 1.28 5.95; Si -1.16 2.33 5.93; N 0.28 -2.63 5.97; Si -1.48 -2.45 5.91; Si 2.81 -0.34 5.93; Si 4.38 -0.02 -5.01; Si -4.66 -0.02 -4.98; Si 0.99 0.66 -7.31; Mo -1.28 -0.65 -7.27; N 4.57 -0.16 5.91; Si 0.98 -1.96 -7.29; Si -1.29 1.96 -7.26; N -0.16 2.31 7.37; N -1.95 -1.59 7.36; N 2.31 -1.20 7.36; Si 1.60 2.13 7.39; Si -2.68 0.02 7.38; Si 1.29 -2.65 7.41; Mo 3.25 -0.65 -7.27; Mo 0.97 3.27 -7.25; Si -3.53 0.66 -7.30; Si 3.24 1.96 -7.28; N -4.45 -0.16 7.41; N -2.17 0.89 8.80; N 2.12 1.26 8.81; Si 5.51 0.66 -7.31; Si -1.13 2.32 8.82; Si 2.84 -0.37 8.79; N 0.30 -2.66 8.85; Si -1.46 -2.46 8.80; Si -0.19 0.02 -9.57; Mo 2.09 1.32 -9.49; Mo -0.16 -2.59 -9.50; Si -0.19 2.63 -9.51; Si 2.10 -1.27 -9.57; Mo -2.44 1.34 -9.48; Si -2.42 -1.30 -9.56; N 4.60 -0.17 8.85; N -0.07 2.32 10.21; N -1.96 -1.55 10.19; N 2.33 -1.29 10.18; Si 4.34 0.02 -9.65; Si -4.68 0.02 -9.51; Si -2.68 0.06 10.26; Si 1.67 2.11 10.27; Si 1.29 -2.70 10.33; N -4.43 -0.18 10.39; Si 0.93 0.76 -11.70; Mo -1.29 -0.62 -11.71; N -2.13 1.02 11.57; N 2.22 1.14 11.59; Si -0.98 2.34 11.69; Si 2.87 -0.48 11.61; Si -1.54 -2.34 11.68; N 0.24 -2.58 11.74; Mo 0.92 3.32 -11.63; Si -3.51 0.69 -11.67; Mo 3.19 -0.55 -11.84; Si 1.13 -2.00 -12.15; N 4.63 -0.17 11.69; Si -1.32 1.87 -12.37; Si 2.99 2.13 -12.34; Si 5.54 0.70 -11.97"}, "run_times": ["relaxations with the learned potential PET-MAD, which propose the guest's sites, 3 runs (81 to 110 atoms): 30 to 190 s each on 16 vCPUs (Intel Xeon).", "r²SCAN relaxation, 20 runs (81 to 110 atoms): 67 to 793 s each on 8 vCPUs (AMD EPYC, Intel Xeon).", "r²SCAN single point, with a search for lower electronic states, in the DFT code, 14 runs (81 to 110 atoms): 231 to 2,237 s each on 8 vCPUs (AMD EPYC, Intel Xeon).", "PBEsol stresses of the perfect crystal, for its lattice, in the DFT code (3 atoms): 20 s on 16 vCPUs (AMD EPYC).", "PBEsol single point, with a search for lower electronic states, in the DFT code, 8 runs (81 to 110 atoms): 127 to 783 s each on 8 vCPUs (AMD EPYC, Intel Xeon).", "RPBE stresses of the perfect crystal, for its lattice, in the DFT code (3 atoms): 19 s on 16 vCPUs (AMD EPYC).", "RPBE single point, with a search for lower electronic states, in the DFT code, 8 runs (81 to 110 atoms): 194 to 517 s each on 8 vCPUs (AMD EPYC, Intel Xeon).", "rev-vdW-DF2 stresses of the perfect crystal, for its lattice, in the DFT code (3 atoms): 36 s on 16 vCPUs (Intel Xeon).", "rev-vdW-DF2 single point, with a search for lower electronic states, in the DFT code, 2 runs (81 atoms): 102 to 119 s each on 8 vCPUs (AMD EPYC).", "r²SCAN relaxation (432 atoms): 22 s on one H100.", "r²SCAN single point, with a search for lower electronic states, in the DFT code, 2 runs (432 atoms): 69 to 87 s each on one H100.", "PBEsol single point, with a search for lower electronic states, in the DFT code, 2 runs (432 atoms): 21 to 34 s each on one H100.", "RPBE single point, with a search for lower electronic states, in the DFT code, 2 runs (432 atoms): 23 to 35 s each on one H100.", "rev-vdW-DF2 single point, with a search for lower electronic states, in the DFT code, 2 runs (432 atoms): 25 to 34 s each on one H100."]}